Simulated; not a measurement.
{"step": "Ti(NH3)CpCl3* → Ti(HCl)(NH2)CpCl2*", "abbreviations": {"Cp": "cyclopentadienyl, C5H5"}, "face": "TiN(100)", "about": "Part of a network of reactions for the thermal atomic layer deposition of TiN on itself. The slab was cut from the crystal at rev-vdW-DF2's lattice (a = 4.230 Å), and is 6.4 Å thick, with its lowest 50% of atoms held and N and Ti outermost. In rev-vdW-DF2 it had the lowest surface energy of 6 endings with the film's own formula, of 6 low-index faces that aren't polar, each in its smallest cell. In rev-vdW-DF2's tests of this slab with Cl, CO and an adatom, a finer k-mesh than the energies' moved an energy of adsorption by up to 0.03 eV (1.4%), a wider cell (where the site was the same) by 0.010 eV (0.5%), and more held layers by 0.12 eV (6.2%), where the percentages are of those energies' mean size. Its low work function can bring the program's warning of density in the vacuum, but 7.5 Å more vacuum moved the energies of NH₃, NH₂ and Br by under 0.001 eV (0.1% of their binding). Vibrations are taken on a rigid slab, so by the reduced mass the stretch of a bond to one of its N, other than H's, can be a quarter or more too low.", "method": "Plane-wave PAW DFT in our DFT code. rev-vdW-DF2 made the structures and vibrations, from starts that learned potentials proposed, and r²SCAN+rVV10, optB88-vdW and RPBE are single points on those structures. optB88-vdW is close kin to rev-vdW-DF2, so their agreement shows little, and RPBE has no dispersion, so it binds large fragments too weakly. A star marks what is adsorbed. Each fragment is alone in its cell on a clean face, where a film that grows is crowded and rough. Energies are electronic, with no zero-point energy unless they say so. The slab is Ti60N60, with its lowest 60 atoms held, in a cell of 1.34 nm² by 27.5 Å, with a dipole correction. Its k-mesh is 2×2 shifted for structures and 2×2 shifted for energies, which are extrapolated from a Gaussian smearing of 0.2 eV. Each energy had a search for lower electronic states. rev-vdW-DF2's also tested for a magnet, and the other methods have spin only where it found one. Wavenumbers are with the slab held still, so by the reduced mass the stretch of a bond to one of its atoms is too low, by up to about half where that atom is much the lighter. Reactants and products are each at their lowest found, and apart, from runs that aren't among those timed here. Atoms count as bonded within 1.22 times the sum of their covalent radii plus 0.1 Å, and hollows of different stacking aren't told apart.", "search": "The learned potential PET-MAD began 36 scans and 80 guesses with the bonds half made, and refined the lowest. DFT tried 1 of the lowest paths, and a lower one may exist. Moves between sites and conformers are taken to be faster than the step. One calculator jumped between all these structures, which is the likely cause of any warning on its trajectory's energy.", "known_errors": ["Against 15 barriers of small molecules on Ru, Rh, Ir and NiAl, derived from measurements (three are those of functionals that match molecular beams, one of them RPBE), the mean absolute error was 0.41 eV (46% of the mean size) in rev-vdW-DF2, 0.50 (55%) in r²SCAN+rVV10, 0.35 (39%) in optB88-vdW and 0.16 (18%) in RPBE. On average rev-vdW-DF2 put the 7 from the gas 0.56 eV (77%) too low, the 5 splittings on the surface 0.29 eV (31%) too low and the 3 recombinations 0.28 eV (22%) too high. In rev-vdW-DF2, 29 differences between them of over 0.2 eV (0.87 on average) were 58% off, and 86% had the right sign. So rev-vdW-DF2 missed our pass mark (0.2 eV and 25%, with differences under 50% off and 85% right in sign). RPBE met it. Trends between faces are barely tested. No measured case had a halogen, a precursor or a large ligand, or was on Mo or a silicide.", "In all 26 whole reactions that were checked against tabulated enthalpies (of metal halides, carbonyls and RuO₄), all four methods put the way from the gaseous precursor to the film too far uphill, by a mean 1.6 to 1.9 eV a molecule (47% to 57% of the mean size). Their spread doesn't show this error, and how it's shared among the steps is unknown.", "A random 162 steps were searched again on PET-MAD alone, about three times as hard and from another seed. In rev-vdW-DF2 its top was over 0.1 eV lower (about 14% of a typical barrier) in 24, and that much higher in 11. Only 10 of the lower ones were converged saddles that lead to the products, and those were at most 0.5 eV lower.", "As a test of the program alone, VASP made r²SCAN+rVV10 single points on the same structures for 1099 steps of smaller fragments without spin. Its barriers differed from our DFT code's by a mean 0.004 eV (0.6% of their mean size), and by at most 0.03."], "outcome": "On the lowest proposed path DFT couldn't converge this step's saddle, so the barrier is only an estimate, which may be too high or too low. The top is no stationary point: DFT relaxed it with its reacting coordinates held where PET-MAD's path was highest, and with springs on any other bond within the adsorbate that was about to part. Its distances from the slab were held too, as a first relaxation slid away from that point or was otherwise unsound. ", "reaction_energy_eV": {"r²SCAN+rVV10": 1.39, "optB88-vdW": 1.14, "RPBE": 1.54, "signs": "agree"}, "in_rev-vdW-DF2": {"apart": {"Ti(NH3)CpCl3*": "Cl to 1 Ti (×3)", "Ti(HCl)(NH2)CpCl2*": "Ti to 1 N and 4 Ti; C to 1 Ti; H to 1 Ti; Cl to 1 Ti (×2); N to 1 Ti"}, "at_the_top": {"bonds_to_the_slab_Å": {"Cl12–Ti(s)": [2.62], "Cl13–Ti(s)": [2.53]}, "own_bonds_Å": {"Ti1–C2": 2.38, "Ti1–C4": 2.41, "C2–C4": 1.42, "Ti1–C6": 2.4, "C4–C6": 1.42, "Ti1–C8": 2.35, "C6–C8": 1.42, "Ti1–C10": 2.34, "C2–C10": 1.42, "C8–C10": 1.42, "Ti1–Cl12": 2.47, "Ti1–Cl13": 2.66, "Ti1–Cl14": 2.83, "Ti1–N15": 1.95, "Cl14–H17": 1.28}, "bader_charge_e": -0.71, "bader_charges_e": {"Ti1": 1.67, "C2": -0.15, "C4": -0.1, "C6": -0.14, "C8": -0.14, "C10": -0.14, "Cl12": -0.71, "Cl13": -0.71, "Cl14": -0.32, "N15": -1.18}, "work_function_eV": {"clean": 3.18, "with_it": 3.2}, "d_band_centre_of_the_bonded_atoms_when_clean_eV": 0.79, "moment_of_the_cell_μB": 0.96, "largest_move_of_a_slab_atom_Å": 0.13, "wavenumbers_cm-1": "402i 195i 26 36 38 44 59 64 73 78 95 104 125 148 166 191 239 242 278 295 304 376 482 524 594 597 607 640 777 785 814 827 832 885 895 1005 1012 1050 1058 1126 1249 1359 1362 1423 1431 1489 2907 3133 3137 3150 3153 3163 3406 3513"}}, "run_times": ["a search for a fragment's poses with the learned potential PET-MAD (138 atoms): 1,466 s on 16 vCPUs (Intel Xeon).", "a search for a step's saddles with the learned potential PET-MAD (138 atoms): 4,242 s on 16 vCPUs (AMD EPYC).", "rev-vdW-DF2 search for a saddle and its ends in our DFT code, with the learned potential PET-MAD choosing the steps (138 atoms): 2,834 s on 16 vCPUs (AMD EPYC).", "rev-vdW-DF2 relaxation of a slab in our DFT code (120 atoms): 53 s on 16 vCPUs (AMD EPYC).", "rev-vdW-DF2 single point on a slab in our DFT code, with a search for lower electronic states, 3 runs (120 to 138 atoms): 42 to 1,200 s each on 16 vCPUs (AMD EPYC, Intel Xeon).", "r²SCAN+rVV10 single point on a slab in our DFT code, with a search for lower electronic states, 2 runs (120 to 138 atoms): 413 to 501 s each on 16 vCPUs (AMD EPYC, Intel Xeon).", "optB88-vdW single point on a slab in our DFT code, with a search for lower electronic states, 2 runs (120 to 138 atoms): 58 to 1,582 s each on 16 vCPUs (AMD EPYC, Intel Xeon).", "RPBE single point on a slab in our DFT code, with a search for lower electronic states, 2 runs (120 to 138 atoms): 42 to 391 s each on 16 vCPUs (AMD EPYC).", "rev-vdW-DF2 relaxation of a held top in our DFT code, with the learned potential PET-MAD choosing the steps (138 atoms): 244 s on 16 vCPUs (AMD EPYC).", "rev-vdW-DF2 force constants of an adsorbate by finite differences in our DFT code, 3 runs (138 atoms): 1,804 to 3,148 s each on 16 vCPUs (AMD EPYC, Intel Xeon)."]}